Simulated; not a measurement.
{"formula": "Mn3(BO3)2", "space_group": "Pnnm", "property": "altermagnetism and spin splitting", "method": {"name": "r²SCAN+U (U = 1.7 eV on Mn)", "program": "dft", "known_error": "Its classing of a given order agreed with a second analysis for all 137 antiferromagnets in our tests, and r²SCAN overstated the largest splitting by 40% in the one metal that we set against photoemission (Yang et al., arXiv:2405.12575)."}, "notes": ["These values belong to the calculated collinear order, which may well not be the real one, and another order would have others.", "A mean splitting is over a k-mesh with points where symmetry allows no splitting, which in our tests made it typically 5% too low, and can hide most of a small one.", "The search can miss an order that alternates from cell to cell, which would be no altermagnet. In our tests on 166 altermagnets that such a search had put below all other sorts of order, a missed one cut that lead by over 25% in a quarter of them, and lay below the altermagnet in two.", "The remaining notes are on the crystal's structure and ground state.", "A non-collinear magnetic order, of which none was calculated, may be lower.", "In our tests on oxides of divalent Mn or Ni, the gap in r²SCAN with a U was mostly too narrow, by up to 1.8 eV.", "r²SCAN+U can choose the wrong magnetic order, or give one to a crystal that really has none."], "caution": "The crystal's structure or ground state is in some doubt; see the notes after the results.", "values": {"is_altermagnet": true, "largest_spin_moment_within_a_sphere_μB": 4.25, "wave_type": "d", "mean_splitting_in_the_top_1_eV_of_filled_states_eV": 0.035, "mean_splitting_in_the_bottom_1_eV_of_empty_states_eV": 0.009, "largest_splitting_in_those_filled_states_eV": 0.178, "is_clearly_below_other_sorts_of_order": false, "best_other_order_less_best_altermagnet_meV_per_magnetic_atom": 0.3}, "structure": {"cell": {"a": 4.653, "b": 5.694, "c": 8.73}, "sites": [["Mn", "2a", 0, 0, 0], ["Mn", "4f", 0, 0.5, 0.1885], ["B", "4g", 0.4614, 0.2575, 0], ["O", "4g", 0.253, 0.6817, 0], ["O", "8h", 0.1886, 0.7129, 0.3653]], "relaxed_in": "r²SCAN+U (U = 1.7 eV on Mn)", "starting_structure": "a measured one from the Crystallography Open Database"}, "ground_state": {"method": "r²SCAN+U", "program": "dft", "energy_above_hull_meV_per_atom": 0, "magnetic_order": "antiferromagnetic", "kind_of_order_is_decided_in_this_method": false}, "notes_on_the_results": {"notes": ["In the calculated order, spins are opposed in half of the Mn1–Mn2 pairs at 3.29 Å and in all of the Mn2–Mn2 pairs at 3.29 Å. An element's sites are numbered as they come in the structure. The real crystal's pattern can be another.", "It is an altermagnet, of d-wave type. No translation or inversion takes one spin's atoms to the other's, but a twofold screw rotation does. So the two spins' bands are split, with a sign that changes across two surfaces through Γ. Of the orders that were searched, the best that isn't an altermagnet lies within 0.5 meV per Mn of it, which is too close to rank.", "The splittings leave out spin–orbit coupling, and are between each band and the same band of the other spin at its k-point. The largest splitting found in the top 1 eV of the filled states is 0.18 eV, between −0.32 and −0.14 eV from the valence top, at a point near k = (0.2, 0.17, 0). Bands are paired in order of energy, which understates a splitting where they cross. Here k is in the reciprocal axes of the conventional cell.", "The remaining notes are on the crystal's structure and ground state.", "The magnetic order is undecided, since the lowest states are too close to rank with confidence.", "The gap depends on the order: in r²SCAN+U and on the same k-points, another state, with a net moment of 5.0 μB per formula unit, has a gap that is 0.17 eV narrower."]}}